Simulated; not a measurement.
{"subject": "Diffusion of O along the Σ9 (114)[1-10] symmetric tilt boundary of Ta (bcc)", "series": ["Solutes and the host's own atoms diffusing along the Σ9 (114)[1-10] symmetric tilt boundary of Ta (bcc), in which the moving element changes", "Diffusion of O along grain boundaries of Ta (bcc), in which the boundary changes", "Diffusion of O along the Σ9 (114)[1-10] symmetric tilt boundary of metals, in which the host changes"], "method": "Plane-wave PAW r²SCAN, at a cutoff of 540 eV, with no spin–orbit coupling, zero-point energy, tunnelling or entropy. The periodic cell has 100 sites and one defect, 8.6 Å from its images. Its size is fixed, as are the atoms at its second boundary, 13.2 Å away. The perfect crystal's cell has 128 sites, and meshes that are about as dense. A learned potential proposed the defect's forms and the hops between them, some of several atoms at once, within about 4.5 Å of the boundary. An optimiser of ours then relaxed on r²SCAN's forces the forms that might be lowest, and the forms and saddles of the lowest routes, aiming at 0.03 eV/Å, on 6 k-points and with a Gaussian smearing of 0.25 eV. Those runs had no spin. Hops in which atoms pass from site to site in a ring round the cell were left out. Each relaxed hop was traced from end to end, in steps that move no atom by more than about 1 Å, so a short one may have no points but its ends and its top. No frequencies were calculated. Each energy is a single point on 29 k-points, with a search for lower electronic states, extrapolated from a smearing of 0.15 eV. There the program solves a few k-points and interpolates to the rest, and the search's trials take a coarser mesh. The other methods are such single points on r²SCAN's deciding structures, on 29 k-points, scaled to their own volume of Ta: PBEsol (510 eV, lengths × 0.9924) and RPBE (510 eV, lengths × 1.0104). Lengths, charges and moments are r²SCAN's. A route is a chain of hops that carries O on without end, at least partly along the named direction, and its migration barrier is its highest point over that defect's lowest form. Each activation energy counts from the lowest state in its own cell, so where the boundary binds the mover it can have a higher one than the crystal and still carry more. An activation energy adds the cost of forming that defect from the lowest state of O in the same cell, with the host's atoms taken from or given to the perfect crystal. O was made to travel only as an interstitial.", "known_errors": "In random cases without a gap, a second search, twice as hard and on another potential, changed the easiest direction's value by 0.03 eV on average (2% of the mean value), and by over 0.1 eV in 4 of 32, and the other direction's by 0.02 eV on average (1% of the mean value), and by over 0.1 eV in 3 of 32. In tests, mostly of metals' grain boundaries, a new search in a cell of about twice the area changed the easiest direction's value by 0.15 eV on average (8% of the mean value), and by over 0.1 eV in 7 of 12, and the other direction's by 0.13 eV on average (6% of the mean value), and by over 0.1 eV in 3 of 11. One ordered boundary or interface at 0 K isn't a real one, which is more disordered and has many routes.", "lab_check": "This sort missed its lab check, of activation energies in metals. Differences between guests in one metal were off by 0.41 eV, or 148% of their measured size. Differences between metals' self-diffusion were off by 0.50 eV, or 54% of their measured size. Most guests' measurements are of the triple product, which includes segregation, and were compared with the route's top over the guest in the perfect crystal. The median of three of our higher-energy boundaries stood for a polycrystal. Each was taken in its easiest direction, though a real polycrystal needs the harder ones too.", "clean_boundary": {"method": "r²SCAN", "crystal": "bcc", "sigma": 9, "disorientation_deg": 38.94, "energy_J_m2": 1.257, "excess_volume_A": 0.2, "work_of_separation_J_m2": 4.51, "roomiest_hole_radius_A": 2.11, "roomiest_hole_radius_in_the_bulk_A": 1.85, "repeat_in_coincidence_cells": 3, "found_by": "A search of 17,600 trials on interatomic potentials, ranked by the learned PET-MAD, varied the grains' slide, the boundary's number of atoms and its repeat, at the crystal's composition. r²SCAN relaxed the lowest candidates, and this is the lowest of those that ended soundly, or the simplest that ties with it."}, "in_the_perfect_crystal": [{"defect": "O on a site", "searched": {"PET-MAD": {"starts": 5, "forms": 1}, "r²SCAN": {"forms": 1}}, "forms": [{"form": "A", "O": {"neighbours_A": {"Ta": [2.11, 2.17, 2.17, 2.17, 2.17]}, "next_atom_beyond_those_A": 3.71, "Voronoi_volume_A3": 13.7, "from_the_nearest_Ta_site_A": 1.55, "Bader_charge_e": -1.38}, "over_the_lowest_form_eV": {"r²SCAN": 0.0}}], "lowest_form_over_the_lowest_state_of_O_here_eV": {"r²SCAN": 2.17, "PBEsol": 2.11, "RPBE": 1.92}}, {"defect": "O as an interstitial", "searched": {"PET-MAD": {"starts": 18, "forms": 1, "paths": 9}, "r²SCAN": {"forms": 1, "paths": 1}}, "forms": [{"form": "A", "O": {"neighbours_A": {"Ta": [2.02, 2.03, 2.27, 2.27, 2.27, 2.28]}, "next_atom_beyond_those_A": 3.7, "Voronoi_volume_A3": 10.5, "Bader_charge_e": -1.43}, "over_the_lowest_form_eV": {"r²SCAN": 0.0}}], "lowest_form_over_the_lowest_state_of_O_here_eV": {"r²SCAN": 0.0, "PBEsol": 0.0, "RPBE": 0.0}, "main_hops": [{"hop": 1, "between_forms": ["A", "A"], "atoms_that_move_A": [["O", 1.65]], "O_at_the_top": {"neighbours_A": {"Ta": [2.03, 2.03, 2.03, 2.03]}, "next_atom_beyond_those_A": 3.07, "Voronoi_volume_A3": 11.5, "Bader_charge_e": -1.38}, "top_over_its_two_ends_eV": {"r²SCAN": [1.07, 1.07]}, "top_over_the_lowest_form_eV": {"r²SCAN": 1.07}}], "lowest_route_in_any_direction": {"hops_in_a_repeat": 2, "repeat_A": 3.3, "highest_hop": 1, "migration_barrier_eV": {"r²SCAN": 1.07, "PBEsol": 1.04, "RPBE": 0.89}}}], "at_the_boundary": [{"defect": "O on a site", "searched": {"PET-MAD": {"starts": 36, "forms": 18}, "r²SCAN": {"forms": 1}}, "forms": [{"form": "A", "O": {"height_A": 2.18, "neighbours_A": {"Ta": [2.1, 2.13, 2.17, 2.18, 2.18]}, "next_atom_beyond_those_A": 3.5, "Voronoi_volume_A3": 13.2, "from_the_nearest_Ta_site_A": 1.83, "Bader_charge_e": -1.4}, "over_the_lowest_form_eV": {"r²SCAN": 0.0}}], "lowest_form_over_the_lowest_state_of_O_here_eV": {"r²SCAN": 1.11, "PBEsol": 1.12, "RPBE": 0.96}}, {"defect": "O as an interstitial", "searched": {"PET-MAD": {"starts": 203, "forms": 71, "paths": 646}, "r²SCAN": {"forms": 19, "paths": 18, "further_tops_looked_at": 21}}, "forms": [{"form": "A", "O": {"height_A": 4.53, "neighbours_A": {"Ta": [2.08, 2.1, 2.2, 2.22, 2.3, 2.31]}, "next_atom_beyond_those_A": 3.64, "Voronoi_volume_A3": 10.7, "Bader_charge_e": -1.42}, "over_the_lowest_form_eV": {"r²SCAN": 0.0}}, {"form": "B", "O": {"height_A": 2.08, "neighbours_A": {"Ta": [2.14, 2.16, 2.21, 2.22, 2.23, 2.28]}, "next_atom_beyond_those_A": 3.52, "Voronoi_volume_A3": 10.9, "Bader_charge_e": -1.43}, "over_the_lowest_form_eV": {"r²SCAN": 0.09}}, {"form": "C", "O": {"height_A": 3.41, "neighbours_A": {"Ta": [2.07, 2.09, 2.22, 2.26, 2.28, 2.33]}, "next_atom_beyond_those_A": 3.62, "Voronoi_volume_A3": 10.9, "Bader_charge_e": -1.43}, "over_the_lowest_form_eV": {"r²SCAN": 0.17}}, {"form": "D", "O": {"height_A": 3.41, "neighbours_A": {"Ta": [2.07, 2.1, 2.23, 2.26, 2.27, 2.32]}, "next_atom_beyond_those_A": 3.62, "Voronoi_volume_A3": 10.9, "Bader_charge_e": -1.43}, "over_the_lowest_form_eV": {"r²SCAN": 0.18}}, {"form": "E", "O": {"height_A": 2.31, "neighbours_A": {"Ta": [2.07, 2.2, 2.25, 2.28, 2.28, 2.44]}, "next_atom_beyond_those_A": 3.18, "Voronoi_volume_A3": 11.7, "Bader_charge_e": -1.4}, "over_the_lowest_form_eV": {"r²SCAN": 0.33}}, {"form": "F", "O": {"height_A": 3.5, "neighbours_A": {"Ta": [2.04, 2.07, 2.21, 2.28, 2.31, 2.34]}, "next_atom_beyond_those_A": 3.65, "Voronoi_volume_A3": 11.0, "Bader_charge_e": -1.42}, "over_the_lowest_form_eV": {"r²SCAN": 0.51}}, {"form": "G", "O": {"height_A": 2.1, "neighbours_A": {"Ta": [2.0, 2.02, 2.12, 2.22, 2.23]}, "next_atom_beyond_those_A": 3.45, "Voronoi_volume_A3": 11.8, "Bader_charge_e": -1.39}, "over_the_lowest_form_eV": {"r²SCAN": 0.86}}, {"form": "H", "O": {"height_A": 3.03, "neighbours_A": {"Ta": [2.0, 2.02, 2.07, 2.22, 2.32]}, "next_atom_beyond_those_A": 3.42, "Voronoi_volume_A3": 12.0, "Bader_charge_e": -1.38}, "over_the_lowest_form_eV": {"r²SCAN": 0.98}}, {"form": "I", "O": {"height_A": 3.08, "neighbours_A": {"Ta": [2.02, 2.02, 2.2, 2.23, 2.25]}, "next_atom_beyond_those_A": 2.63, "Voronoi_volume_A3": 11.0, "Bader_charge_e": -1.41}, "over_the_lowest_form_eV": {"r²SCAN": 0.99}}, {"form": "J", "O": {"height_A": 3.08, "neighbours_A": {"Ta": [2.02, 2.02, 2.2, 2.24, 2.25]}, "next_atom_beyond_those_A": 2.64, "Voronoi_volume_A3": 11.0, "Bader_charge_e": -1.41}, "over_the_lowest_form_eV": {"r²SCAN": 1.0}}, {"form": "K", "O": {"height_A": 3.9, "neighbours_A": {"Ta": [1.99, 2.0, 2.17, 2.22, 2.23]}, "next_atom_beyond_those_A": 2.92, "Voronoi_volume_A3": 11.2, "Bader_charge_e": -1.39}, "over_the_lowest_form_eV": {"r²SCAN": 1.03}}], "lowest_form_over_the_lowest_state_of_O_here_eV": {"r²SCAN": 0.0, "PBEsol": 0.0, "RPBE": 0.0}, "main_hops": [{"hop": 1, "between_forms": ["H", "J"], "atoms_that_move_A": [["O", 1.34]], "O_at_the_top": {"height_A": 3.17, "neighbours_A": {"Ta": [2.01, 2.04, 2.1, 2.23, 2.63]}, "next_atom_beyond_those_A": 3.15, "Voronoi_volume_A3": 12.4, "Bader_charge_e": -1.37}, "top_over_its_two_ends_eV": {"r²SCAN": [0.35, 0.33]}, "top_over_the_lowest_form_eV": {"r²SCAN": 1.33}}, {"hop": 2, "between_forms": ["F", "E"], "atoms_that_move_A": [["O", 2.26]], "O_at_the_top": {"height_A": 3.24, "neighbours_A": {"Ta": [2.03, 2.06, 2.07, 2.11]}, "next_atom_beyond_those_A": 2.89, "Voronoi_volume_A3": 12.2, "Bader_charge_e": -1.37}, "top_over_its_two_ends_eV": {"r²SCAN": [0.87, 1.04]}, "top_over_the_lowest_form_eV": {"r²SCAN": 1.37}}, {"hop": 3, "between_forms": ["I", "C"], "atoms_that_move_A": [["O", 1.79]], "O_at_the_top": {"height_A": 3.23, "neighbours_A": {"Ta": [2.02, 2.04, 2.05, 2.18]}, "next_atom_beyond_those_A": 2.65, "Voronoi_volume_A3": 12.1, "Bader_charge_e": -1.37}, "top_over_its_two_ends_eV": {"r²SCAN": [0.41, 1.23]}, "top_over_the_lowest_form_eV": {"r²SCAN": 1.4}}, {"hop": 4, "between_forms": ["K", "C"], "atoms_that_move_A": [["O", 1.76]], "O_at_the_top": {"height_A": 3.61, "neighbours_A": {"Ta": [2.01, 2.02, 2.06, 2.19]}, "next_atom_beyond_those_A": 2.75, "Voronoi_volume_A3": 12.1, "Bader_charge_e": -1.36}, "top_over_its_two_ends_eV": {"r²SCAN": [0.37, 1.23]}, "top_over_the_lowest_form_eV": {"r²SCAN": 1.4}}, {"hop": 5, "between_forms": ["K", "D"], "atoms_that_move_A": [["O", 1.77]], "O_at_the_top": {"height_A": 3.62, "neighbours_A": {"Ta": [2.0, 2.03, 2.06, 2.23]}, "next_atom_beyond_those_A": 2.72, "Voronoi_volume_A3": 12.2, "Bader_charge_e": -1.36}, "top_over_its_two_ends_eV": {"r²SCAN": [0.39, 1.23]}, "top_over_the_lowest_form_eV": {"r²SCAN": 1.42}}, {"hop": 6, "between_forms": ["J", "D"], "atoms_that_move_A": [["O", 1.79]], "O_at_the_top": {"height_A": 3.23, "neighbours_A": {"Ta": [2.02, 2.04, 2.05, 2.18]}, "next_atom_beyond_those_A": 2.65, "Voronoi_volume_A3": 12.0, "Bader_charge_e": -1.37}, "top_over_its_two_ends_eV": {"r²SCAN": [0.43, 1.25]}, "top_over_the_lowest_form_eV": {"r²SCAN": 1.43}}, {"hop": 7, "between_forms": ["B", "G"], "atoms_that_move_A": [["O", 1.94]], "O_at_the_top": {"height_A": 1.65, "neighbours_A": {"Ta": [2.03, 2.04, 2.29, 2.3, 2.31]}, "next_atom_beyond_those_A": 3.14, "Voronoi_volume_A3": 12.3, "Bader_charge_e": -1.37}, "top_over_its_two_ends_eV": {"r²SCAN": [1.44, 0.67]}, "top_over_the_lowest_form_eV": {"r²SCAN": 1.53}}], "lowest_route_along_[1-10]": {"hops_in_a_repeat": 14, "repeat_A": {"[1-10]": 14.02, "[22-1]": 0.0}, "highest_hop": 6, "migration_barrier_eV": {"r²SCAN": 1.43, "PBEsol": 1.38, "RPBE": 1.21}}, "lowest_route_along_[22-1]": {"hops_in_a_repeat": 9, "repeat_A": {"[1-10]": 7.01, "[22-1]": 4.96}, "highest_hop": 7, "migration_barrier_eV": {"r²SCAN": 1.53, "PBEsol": 1.38, "RPBE": 1.29}}}], "result": {"in the perfect crystal": {"carried_in_r²SCAN_by": "O as an interstitial", "activation_energy_eV": {"r²SCAN": 1.07, "PBEsol": 1.04, "RPBE": 0.89}}, "along [1-10]": {"carried_in_r²SCAN_by": "O as an interstitial", "activation_energy_eV": {"r²SCAN": 1.43, "PBEsol": 1.38, "RPBE": 1.21}}, "along [22-1]": {"carried_in_r²SCAN_by": "O as an interstitial", "activation_energy_eV": {"r²SCAN": 1.53, "PBEsol": 1.38, "RPBE": 1.29}}, "segregation_energy_eV_negative_if_bound": {"r²SCAN": -0.35, "PBEsol": -0.35, "RPBE": -0.35}, "easiest_top_over_the_lowest_state_in_the_perfect_crystal_eV": {"r²SCAN": 1.08, "PBEsol": 1.03, "RPBE": 0.86}, "easiest_direction_less_the_perfect_crystal_eV": {"r²SCAN": 0.36, "PBEsol": 0.34, "RPBE": 0.32}, "agreement": "The methods agree on the sign. In r²SCAN, PBEsol and RPBE the activation energy is higher along the boundary. They span 0.04 eV, or 11% of the largest.", "with_the_segregation_energy_counted": {"about": "That difference plus the segregation energy is the change in the activation energy of the flux of O, while it's dilute and in equilibrium with the perfect crystal. A strongly bound one soon fills its sites, and then gains less.", "easiest_direction_less_the_perfect_crystal_eV": {"r²SCAN": 0.01, "PBEsol": -0.01, "RPBE": -0.03}, "agreement": "In r²SCAN, PBEsol and RPBE the difference is within 0.05 eV of zero."}, "log10_rates": {"about": "The common logarithm of (kT/h) exp(−E/kT), per second, with that activation energy as E. The prefactor is assumed, and entropies and correlation are left out, so it may be off by a few powers of ten.", "at_100_C": {"easiest direction": {"r²SCAN": -6.4, "PBEsol": -5.7, "RPBE": -3.5, "spread": 2.9}, "perfect crystal": {"r²SCAN": -1.6, "PBEsol": -1.2, "RPBE": 0.9, "spread": 2.5}}, "at_400_C": {"easiest direction": {"r²SCAN": 2.4, "PBEsol": 2.8, "RPBE": 4.1, "spread": 1.7}, "perfect crystal": {"r²SCAN": 5.1, "PBEsol": 5.4, "RPBE": 6.5, "spread": 1.4}}}}, "structures": {"of": "O as an interstitial, at the boundary, relaxed in r²SCAN", "cell_A": [[7.0106, -4.9572, 0.0], [7.0106, 4.9572, 0.0], [0.0, 0.0, 26.3652]], "boundary_at_z_A": 13.18, "symbols": "Ta Ta Ta Ta Ta Ta Ta Ta Ta Ta Ta Ta Ta Ta Ta Ta Ta Ta Ta Ta Ta Ta Ta Ta Ta Ta Ta Ta Ta Ta Ta Ta Ta Ta Ta Ta Ta Ta Ta Ta Ta Ta Ta Ta Ta Ta Ta Ta Ta Ta Ta Ta Ta Ta Ta Ta Ta Ta Ta Ta Ta Ta Ta Ta Ta Ta Ta Ta Ta Ta Ta Ta Ta Ta Ta Ta Ta Ta Ta Ta Ta Ta Ta Ta Ta Ta Ta Ta Ta Ta Ta Ta Ta Ta Ta Ta Ta Ta Ta Ta O", "lowest_form_A": [[4.65, -1.36, 0.0], [6.61, 0.83, 0.0], [8.02, -3.71, 0.0], [9.34, -1.12, 0.0], [12.1, 0.83, 0.0], [9.35, 1.74, 0.0], [7.04, 3.59, 0.0], [3.67, 1.25, 0.0], [2.34, -0.85, 1.51], [6.89, -1.75, 1.57], [4.79, 3.21, 1.57], [4.79, 3.21, 24.79], [6.89, -1.75, 24.8], [2.34, -0.85, 24.85], [9.32, 0.34, 2.38], [6.89, -4.61, 2.42], [4.8, 0.34, 2.42], [9.34, -2.69, 2.72], [7.19, 2.41, 2.88], [4.5, -2.55, 2.88], [11.66, -0.25, 3.88], [7.02, -0.27, 3.9], [2.35, -0.23, 4.08], [7.01, -2.96, 4.63], [4.68, 1.96, 4.58], [9.34, 1.99, 4.69], [9.29, -0.82, 5.32], [7.02, 4.15, 5.39], [4.72, -0.82, 5.44], [7.01, 1.38, 6.19], [11.67, 1.41, 6.16], [2.35, 1.41, 6.23], [11.66, -1.32, 6.68], [2.35, -1.34, 7.03], [7.0, -1.36, 7.02], [9.29, 0.85, 7.78], [7.05, -4.11, 7.78], [4.68, 0.89, 7.88], [4.67, -1.98, 8.52], [9.38, -1.98, 8.56], [6.97, 2.98, 8.56], [11.68, 0.17, 9.09], [7.0, 0.25, 9.32], [2.34, 0.25, 9.33], [9.53, 2.51, 10.31], [6.82, -2.45, 10.31], [4.67, 2.68, 10.73], [9.21, -0.38, 10.81], [7.14, 4.58, 10.81], [4.68, -0.36, 10.84], [9.22, -3.24, 11.66], [7.14, 1.72, 11.66], [11.68, 0.79, 11.71], [9.37, 1.34, 13.22], [7.4, -0.86, 13.22], [6.98, -3.62, 13.22], [10.34, -1.28, 13.26], [4.67, -1.78, 13.21], [6.01, 3.68, 13.25], [4.68, 1.08, 13.25], [1.94, -0.86, 13.21], [11.68, 0.83, 14.74], [7.13, 1.72, 14.8], [9.22, -3.24, 14.8], [4.68, -0.37, 15.61], [7.14, 4.6, 15.65], [9.22, -0.36, 15.66], [4.68, 2.67, 15.96], [6.84, -2.42, 16.11], [9.52, 2.53, 16.11], [2.36, 0.25, 17.11], [6.99, 0.26, 17.12], [11.68, 0.23, 17.3], [7.01, 2.96, 17.85], [9.34, -2.0, 17.85], [4.67, -1.98, 17.9], [4.69, 0.84, 18.55], [7.04, -4.14, 18.62], [9.3, 0.81, 18.62], [7.01, -1.38, 19.39], [2.35, -1.37, 19.39], [11.68, -1.42, 19.43], [2.34, 1.39, 20.16], [11.67, 1.34, 20.21], [7.01, 1.35, 20.21], [4.72, -0.84, 20.97], [6.98, 4.11, 20.98], [9.33, -0.87, 21.04], [9.35, 1.95, 21.7], [4.68, 1.97, 21.74], [7.01, -2.99, 21.74], [2.34, -0.25, 22.29], [7.03, -0.29, 22.48], [11.66, -0.28, 22.48], [4.5, -2.56, 23.48], [7.18, 2.39, 23.49], [9.34, -2.7, 23.65], [4.8, 0.34, 23.94], [6.88, -4.62, 23.95], [9.34, 0.32, 23.99], [11.68, -1.99, 8.65]], "top_of_the_easiest_route_A": [[4.65, -1.36, 0.0], [6.61, 0.83, 0.0], [8.02, -3.71, 0.0], [9.34, -1.12, 0.0], [12.1, 0.83, 0.0], [9.35, 1.74, 0.0], [7.04, 3.59, 0.0], [3.67, 1.25, 0.0], [2.34, -0.85, 1.51], [6.89, -1.75, 1.57], [4.79, 3.21, 1.57], [4.79, 3.21, 24.79], [6.89, -1.75, 24.8], [2.34, -0.85, 24.85], [9.35, 0.34, 2.37], [6.89, -4.61, 2.42], [4.8, 0.35, 2.42], [9.35, -2.68, 2.71], [7.19, 2.41, 2.87], [4.51, -2.54, 2.88], [11.67, -0.26, 3.88], [7.04, -0.26, 3.88], [2.34, -0.22, 4.07], [7.02, -2.95, 4.62], [4.68, 2.0, 4.61], [9.35, 1.98, 4.65], [9.34, -0.83, 5.33], [6.98, 4.15, 5.39], [4.73, -0.8, 5.39], [7.02, 1.38, 6.15], [11.67, 1.37, 6.17], [2.36, 1.43, 6.22], [11.66, -1.36, 6.93], [2.42, -1.31, 6.93], [7.02, -1.38, 6.96], [9.3, 0.86, 7.76], [7.03, -4.09, 7.75], [4.65, 0.88, 7.77], [4.7, -1.92, 8.47], [9.33, -1.93, 8.58], [7.08, 3.08, 8.31], [11.64, 0.3, 9.12], [7.01, 0.21, 9.24], [2.35, 0.27, 9.28], [9.7, 2.57, 10.46], [6.79, -2.47, 10.32], [4.53, 2.84, 10.61], [9.15, -0.32, 10.83], [7.14, 4.57, 10.76], [4.66, -0.42, 10.87], [9.18, -3.26, 11.65], [7.15, 1.68, 11.76], [11.67, 0.75, 11.75], [9.39, 1.32, 13.3], [7.37, -0.86, 13.3], [6.98, -3.64, 13.21], [10.31, -1.3, 13.26], [4.66, -1.8, 13.21], [5.98, 3.67, 13.25], [4.65, 1.08, 13.22], [1.92, -0.89, 13.23], [11.69, 0.82, 14.76], [7.12, 1.72, 14.81], [9.22, -3.27, 14.8], [4.67, -0.38, 15.6], [7.13, 4.58, 15.65], [9.22, -0.39, 15.69], [4.67, 2.66, 15.96], [6.84, -2.44, 16.11], [9.51, 2.52, 16.14], [2.36, 0.24, 17.11], [6.98, 0.25, 17.12], [11.68, 0.21, 17.31], [7.0, 2.94, 17.86], [9.34, -2.01, 17.87], [4.67, -1.99, 17.9], [4.69, 0.83, 18.56], [7.04, -4.15, 18.63], [9.29, 0.8, 18.64], [7.0, -1.39, 19.39], [2.34, -1.38, 19.39], [11.67, -1.43, 19.44], [2.34, 1.38, 20.16], [11.67, 1.33, 20.22], [7.01, 1.34, 20.21], [4.72, -0.85, 20.97], [6.97, 4.1, 20.98], [9.33, -0.88, 21.05], [9.34, 1.95, 21.7], [4.67, 1.96, 21.74], [7.01, -2.99, 21.75], [2.34, -0.26, 22.29], [7.02, -0.29, 22.48], [11.66, -0.28, 22.49], [4.5, -2.56, 23.49], [7.18, 2.39, 23.49], [9.34, -2.71, 23.65], [4.8, 0.34, 23.94], [6.89, -4.62, 23.95], [9.34, 0.32, 23.99], [6.35, 2.17, 9.95]]}, "run_times": ["search for forms and paths on the learned potential PET-MAD, 14 runs (100 to 129 atoms): 2 to 263 s each on 8 vCPUs (AMD EPYC, Intel Xeon).", "search for forms and paths on the learned potential PET-MAD (101 atoms): 3,538 s on 16 vCPUs (AMD EPYC).", "force constants on the learned potential PET-MAD, from which DFT's optimiser starts, 14 runs (100 to 101 atoms): 26 to 126 s each on 8 vCPUs (AMD EPYC, Intel Xeon).", "r²SCAN relaxations of forms, paths and saddles in the DFT code, 17 runs (100 to 101 atoms): 18 to 242 s each on one H100.", "r²SCAN single point, with a search for lower electronic states, in the DFT code, 24 runs (100 to 129 atoms): 54 to 70 s each on one H100.", "PBEsol stresses of the perfect crystal, for its lattice, in the DFT code (1 atoms): 38 s on 16 vCPUs (Intel Xeon).", "PBEsol single point, with a search for lower electronic states, in the DFT code, 10 runs (100 to 129 atoms): 20 to 31 s each on one H100.", "RPBE stresses of the perfect crystal, for its lattice, in the DFT code (1 atoms): 9 s on 16 vCPUs (Intel Xeon).", "RPBE single point, with a search for lower electronic states, in the DFT code, 10 runs (100 to 129 atoms): 21 to 40 s each on one H100.", "r²SCAN relaxations of forms, paths and saddles in the DFT code, in which at least one calculation stopped for want of memory, 3 runs: 539 to 636 s each on 8 vCPUs (AMD EPYC 9755).", "r²SCAN relaxations of forms, paths and saddles in the DFT code, 3 runs (128 to 129 atoms): 620 to 1,232 s each on 16 vCPUs (Intel Xeon 6975P-C)."]}